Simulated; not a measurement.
{"formula": "ThNi2Sn2", "space_group": "P4/nmm", "property": "optical response and colour of a metal", "method": {"name": "r²SCAN", "program": "dft", "known_error": "In our tests on 21 metals, its reflectance near 633 nm missed the measured one by 4 percentage points in the median, but by 19 to 28 in copper, TiN and AuAl₂, and in an earlier test by 38 in VN."}, "notes": ["The spectrum is that of independent particles, without local fields or spin–orbit coupling. The free electrons' damping isn't calculated, but taken as 0.1 eV. The transitions between bands are smeared by 0.1 eV, and their lifetimes, which would smooth peaks and dips, are left out.", "A reflectance is a flat surface's at normal incidence, and the colour is that of its mirror reflection in daylight. They and ε are means over polarisations. The film is free-standing and has that mean ε, and the sunlight is AM1.5G. The sphere is far smaller than the wavelength, and a value for a range is a mean over photon energy. The dip is the lowest clear local minimum from 390 to 750 nm, and its place is only rough.", "The lowest plasmon is taken as the first energy at which ε₁ rises through zero with an ε₂ under 2, or under 5 if that zero is sharp. The strongest peak of energy loss can lie far higher. Over 8 eV ε₁ often grazes zero, so the plasmon can be many eV wide, and another zero could have counted. Its energy hasn't been tested against measurement."], "structure": {"origin_choice": 2, "cell": {"a": 4.424, "c": 10.057}, "sites": [["Th", "2c", 0.25, 0.25, 0.2328], ["Ni", "2a", 0.75, 0.25, 0], ["Ni", "2c", 0.25, 0.25, 0.6271], ["Sn", "2b", 0.75, 0.25, 0.5], ["Sn", "2c", 0.25, 0.25, 0.8748]], "relaxed_in": "r²SCAN", "starting_structure": "a calculated one from the Materials Project"}, "values": {"unscreened_plasma_energy_of_free_electrons_eV": 4.21, "least_unscreened_plasma_energy_over_polarisations_eV": 3.78, "polarisation_of_plasmon_and_onset": "across c", "lowest_plasmon_eV": 14.86, "interband_onset_eV": null, "reflectance_percent": {"450 nm": 42, "550 nm": 46, "633 nm": 51, "650 nm": 52}, "permittivity_at_633_nm": {"ε1": -0.15, "ε2": 16}, "dip_in_reflectance": {"wavelength_nm": 390, "reflectance_percent": 40}, "interband_ε2": {"0.5 eV": 47, "0.75 eV": 30, "1 eV": 22, "1.25 eV": 20, "1.5 eV": 20, "2 eV": 15, "3 eV": 12, "5 eV": 9.4}, "plasmonic_quality_−ε1/ε2_at_633_nm": 0.01, "colour_CIELAB": {"L*": 74, "a*": 3, "b*": 5, "C*": 6}, "sunlight_absorbed_by_an_opaque_piece_percent": 47, "daylight_through_a_10_nm_film_percent": 31, "width_of_hyperbolic_range_eV": 0.0, "absorption_of_a_small_sphere_in_water_um2_per_um3": {"400 to 700 nm": 16, "700 to 1350 nm": 6.7}, "mean_interband_ε2_from_800_to_2500_nm": 26}, "ground_state": {"method": "r²SCAN", "program": "dft", "energy_above_hull_meV_per_atom": 0, "magnetic_order": "none"}, "notes_on_the_results": {"notes": ["The free electrons' plasma energy is 4.21 eV (4.4 across c and 3.8 along c). The plasmon is given for light polarised across c, where the crystal conducts best. That polarisation's ε₁ first rises through zero at 1.11 eV, but with an ε₂ of 24 that is too damped to count as a plasmon. The lowest zero that is sharp, or has little loss, is the plasmon at 14.86 eV.", "Up to 8 eV, the mean ε₂ of the transitions between bands has a local peak of 16 at 4.0 eV. For light polarised across c, the ε₂ of the transitions between bands is already over 1 at 0.3 eV, the lowest energy that is looked at, so no onset is given. A clear window, in which it stays under 1 just above the plasmon, is looked for only where the plasmon lies under 5 eV.", "At 633 nm, by axis, ε is −3.5 + 17i across c and 6.5 + 14i along c. Depending on the polarisation, it reflects 55% across c and 42% along c, a contrast of 13 points.", "The absorption of a small sphere of it in water has no strong, clear peak between 0.5 and 5 eV, but rises to 56 μm² per μm³ by 5 eV. The sphere's plasmon needs ε₁ near −3.5 and a small ε₂.", "From 1.69 eV to 2.24 eV, ε₁ is negative for one polarisation and positive for another, and that is the widest of several such stretches. But to count as hyperbolic it has to be larger in size than ε₂ in both, and no such range is 0.05 eV wide. Within that stretch it comes nearest at 1.92 eV, where ε is −3.9 + 18i across c and 6.3 + 13i along c."]}, "run_times": {"this_property": ["r²SCAN single point with independent-particle optics (10 atoms, 294 k-points, 101 empty bands): 53 min on 4 vCPUs (AMD EPYC)."]}}